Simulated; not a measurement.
{"material": "TiB₂ on β-Ga₂O₃(100)", "family": "contacts to zinc oxide and gallium oxide", "design": {"semiconductor": "beta-Ga2O3", "face": "(100)", "contact": "TiB2"}, "name": "TiB₂ on β-Ga₂O₃(100)", "semiconductor": "beta-Ga2O3", "semiconductor_face": "(100)", "contact": "TiB2", "contact_structure": "AlB₂ type", "contact_space_group": "P6/mmm", "spin": "none, so any magnetic order is left out", "terminating_element": null, "segregated_element": null, "method": "Periodic cells of alternating semiconductor and contact, each with two interfaces and its own orientation of the contact, which takes the strain. The learned potential PET-MAD chose each cell's endings and arrangement. The DFT code then relaxed all but the semiconductor's middle in r²SCAN (PAW, 480 eV). A barrier joins r²SCAN's Fermi level to the bulk's HSE06 band edges through the electrostatic potential in that middle. It and the interface energy are means of the cell's two interfaces. The interface energy is against the bulk semiconductor and the strained contact, whose strain energy is the learned potential's, at the chemical potentials given, which are in the middle of any range that is left free, and against the pure element for any added atoms. That with no reservoir has each cell at the potentials that favour it least, of those that the two crystals allow. A relaxation has settled once its forces are under 0.12 eV/Å and the next step promises under 0.03 eV, or once they are under 0.35 eV/Å and two steps have gained under 0.03 eV.", "check_against_measurements": {"summary": "This method failed its comparison with measurements on such contacts. Against published electron barriers of 28 contacts on ZnO and β-Ga₂O₃, it was 0.57 eV off (root mean square), and 0.28 eV too low on average. The difference between two contacts was 0.75 eV off, which is worse than the 0.25 eV of predicting none, as it makes barriers vary with the metal far more than measured ones do. Compounds and interface energies are unchecked. That comparison came before the search was made to favour stoichiometric faces, and a rerun of most of its cases was still worse than predicting none. The calculated gaps of ZnO and β-Ga₂O₃ are only 2.50 and 4.19 eV, against a measured 3.35 (as quoted in Allen's thesis, University of Canterbury, 2008) and 4.88 (as quoted by Mock et al., Physical Review B 96, 245205, 2017), so hole barriers are probably too low. So these values are this method's, and aren't known to be a real contact's.", "properties": {}}, "notes": ["every interface is clean and at 0 K; the search lets the outer 3 to 4 Å of each crystal mix, which for a reactive metal can take up most or all of the contact, as that may be only 11 Å thick", "the search is short and can miss the lowest arrangement, and the barriers have no image lowering or band bending", "the k-mesh is shifted to leave out the zone's centre, so states at a band's very edge aren't sampled; a negative barrier means that the Fermi level lies in the band, and its size is rough", "in choosing the cells, any more or less O than a stoichiometric face has was priced at whichever end of the semiconductor's range of chemical potentials favours it least"], "caution": "Some of these results are doubtful; see the notes after them.", "electron_barrier_eV": 0.18, "hole_barrier_eV": 4.01, "hse06_band_gap_eV": 4.19, "interface_energy_J_per_m2": -0.48, "interface_energy_with_no_reservoir_J_per_m2": 3.21, "values_are": "means over the cells", "cells_without_a_result": 0, "barrier_standard_error_eV": 0.69, "barrier_standard_error_is": "from the difference between a cell's two interfaces", "chemical_potentials_against_the_elements_eV": {"Ga": -2.61, "O": -1.74, "Ti": -1.68, "B": -0.84}, "cells": [{"contact_face": "(10-10)", "contact_strains_percent": [-4.0, -5.7], "area_angstrom2": 35.3, "formula": "B40Ga27O45Ti25", "electron_barrier_eV": 0.18, "hole_barrier_eV": 4.01, "interface_energy_J_per_m2": -0.48, "rough_electron_barriers_at_the_semiconductors_upper_and_lower_faces_from_the_field_in_its_middle_eV": [-0.51, 0.87], "k_mesh": [6, 4, 1], "largest_force_eV_per_angstrom": 0.081, "relaxation_settled": true, "thickest_mixed_layer_angstrom": 1.3, "contact_atoms": 65, "contact_atoms_over_3.6_angstrom_from_the_semiconductors": 44, "structure_from_the_learned_potential": {"lattice_angstrom": [[0.0, 5.808, 0.0], [-6.077, 0.0, 0.0], [0.001, -0.046, 36.83]], "species": ["Ti", "Ti", "Ti", "Ti", "B", "B", "B", "B", "B", "B", "B", "B", "Ti", "Ti", "Ti", "Ti", "O", "O", "O", "O", "Ga", "Ga", "Ga", "Ga", "O", "O", "O", "O", "O", "O", "O", "O", "Ga", "Ga", "Ga", "Ga", "O", "O", "O", "O", "Ga", "Ga", "Ga", "Ga", "O", "O", "O", "O", "O", "O", "O", "O", "Ga", "Ga", "Ga", "Ga", "O", "O", "O", "O", "Ga", "Ga", "Ga", "Ga", "O", "O", "O", "O", "O", "O", "O", "O", "Ga", "Ga", "Ga", "Ga", "O", "O", "O", "O", "Ga", "Ga", "Ga", "O", "O", "O", "O", "Ti", "O", "Ti", "Ti", "Ti", "Ti", "B", "B", "B", "B", "B", "B", "B", "B", "Ti", "Ti", "Ti", "Ti", "B", "B", "B", "B", "B", "B", "B", "B", "Ti", "Ti", "Ti", "Ti", "B", "B", "B", "B", "B", "B", "B", "B", "Ti", "Ti", "Ti", "Ti", "B", "B", "B", "B", "B", "B", "B", "B"], "cartesian_positions_angstrom": [[-3.039, 0.053, -13.16], [-0.001, 0.053, -13.16], [-6.077, 2.957, -13.149], [-3.039, 2.957, -13.149], [-1.52, 4.402, -12.251], [-4.558, 4.402, -12.251], [-4.558, 1.51, -12.251], [-1.52, 1.51, -12.251], [-4.556, 0.051, -11.435], [-1.518, 0.051, -11.435], [-1.518, 2.957, -11.388], [-4.557, 2.957, -11.388], [-3.037, 1.457, -10.414], [-6.075, 1.457, -10.414], [-6.075, 4.458, -10.411], [-3.037, 4.458, -10.411], [-6.076, 0.064, -9.018], [-3.038, 0.064, -9.018], [-3.037, 2.938, -8.863], [0.001, 2.938, -8.863], [-1.518, 2.953, -7.759], [-4.556, 2.953, -7.759], [0.001, 5.774, -7.079], [-3.037, 5.773, -7.079], [-4.556, 4.563, -6.959], [-1.518, 4.564, -6.96], [-4.556, 1.352, -6.888], [-1.518, 1.352, -6.888], [-3.038, 0.157, -5.077], [0.0, 0.157, -5.077], [-3.038, 2.77, -4.931], [0.0, 2.77, -4.931], [-1.519, 1.561, -4.864], [-4.557, 1.561, -4.864], [-3.038, 4.38, -4.054], [0.0, 4.38, -4.054], [-1.519, 4.423, -3.02], [-4.557, 4.423, -3.02], [-1.519, 1.426, -2.931], [-4.557, 1.426, -2.931], [0.0, 1.469, -1.897], [-3.038, 1.469, -1.897], [-1.519, 4.288, -1.087], [-4.557, 4.288, -1.087], [0.0, 3.079, -1.02], [-3.038, 3.079, -1.02], [0.0, 5.69, -0.913], [-3.038, 5.69, -0.913], [-1.519, 4.504, 0.913], [-4.557, 4.504, 0.913], [-1.519, 1.308, 1.02], [-4.557, 1.308, 1.02], [0.0, 0.099, 1.087], [-3.038, 0.099, 1.087], [-1.519, 2.918, 1.897], [-4.557, 2.918, 1.897], [0.0, 2.961, 2.931], [-3.038, 2.961, 2.931], [0.0, 5.772, 3.02], [-3.038, 5.772, 3.02], [-4.557, 0.006, 4.054], [-1.519, 0.006, 4.054], [0.0, 2.826, 4.864], [-3.038, 2.826, 4.864], [-4.557, 1.616, 4.931], [-1.519, 1.616, 4.931], [-4.556, 4.239, 5.085], [-1.518, 4.236, 5.076], [-0.009, 3.048, 6.922], [-3.029, 3.048, 6.923], [-0.01, 5.653, 7.048], [-3.028, 5.654, 7.048], [-4.558, 4.456, 7.03], [-1.52, 4.441, 7.032], [-0.046, 1.468, 7.889], [-2.989, 1.468, 7.89], [-4.557, 1.488, 8.902], [-4.558, 4.329, 9.004], [-1.517, 1.486, 9.03], [-1.52, 4.333, 9.041], [-6.07, 4.362, 10.005], [-3.046, 4.362, 10.005], [-4.556, 1.462, 10.75], [-5.996, 0.131, 11.022], [-3.116, 0.132, 11.022], [-5.996, 2.788, 11.036], [-3.117, 2.787, 11.036], [-1.518, 1.462, 11.189], [-1.519, 4.365, 12.555], [-3.013, 5.788, 13.111], [-0.024, 5.789, 13.112], [-0.024, 2.938, 13.114], [-3.013, 2.94, 13.114], [-1.518, 1.459, 13.835], [-4.557, 1.459, 13.894], [-4.557, 4.364, 13.915], [-1.518, 4.364, 14.055], [-4.557, 5.818, 14.808], [-4.557, 2.908, 14.808], [-1.519, 0.036, 14.838], [-1.518, 2.883, 14.838], [-6.07, 1.459, 15.703], [-3.045, 1.459, 15.704], [-6.065, 4.364, 15.725], [-3.048, 4.364, 15.725], [-1.519, 2.907, 16.606], [-4.557, 2.907, 16.607], [-1.519, 5.819, 16.606], [-4.557, 5.819, 16.607], [-1.518, 1.459, 17.486], [-4.557, 1.459, 17.488], [-1.518, 4.363, 17.486], [-4.557, 4.363, 17.489], [0.001, 5.816, 18.367], [-3.038, 5.816, 18.366], [0.001, 2.912, 18.366], [-3.038, 2.912, 18.366], [-1.519, 1.459, 19.25], [-4.557, 1.459, 19.252], [-1.519, 4.363, 19.25], [-4.557, 4.363, 19.252], [-1.519, 5.815, 20.133], [-4.557, 5.815, 20.134], [-1.519, 2.91, 20.133], [-4.557, 2.91, 20.134], [0.0, 4.364, 21.016], [-3.038, 4.364, 21.016], [0.0, 1.459, 21.016], [-3.038, 1.459, 21.016], [-1.519, 5.814, 21.898], [-4.557, 5.814, 21.899], [-1.519, 2.91, 21.897], [-4.557, 2.91, 21.897], [-1.519, 4.36, 22.775], [-4.557, 4.36, 22.775], [-1.519, 1.46, 22.775], [-4.557, 1.46, 22.775]]}, "structure_relaxed_in_r2scan": {"lattice_angstrom": [[0.0, 5.808, 0.0], [-6.077, 0.0, 0.0], [-0.0, -0.047, 36.801]], "species": ["Ti", "Ti", "Ti", "Ti", "B", "B", "B", "B", "B", "B", "B", "B", "Ti", "Ti", "Ti", "Ti", "O", "O", "O", "O", "Ga", "Ga", "Ga", "Ga", "O", "O", "O", "O", "O", "O", "O", "O", "Ga", "Ga", "Ga", "Ga", "O", "O", "O", "O", "Ga", "Ga", "Ga", "Ga", "O", "O", "O", "O", "O", "O", "O", "O", "Ga", "Ga", "Ga", "Ga", "O", "O", "O", "O", "Ga", "Ga", "Ga", "Ga", "O", "O", "O", "O", "O", "O", "O", "O", "Ga", "Ga", "Ga", "Ga", "O", "O", "O", "O", "Ga", "Ga", "Ga", "O", "O", "O", "O", "Ti", "O", "Ti", "Ti", "Ti", "Ti", "B", "B", "B", "B", "B", "B", "B", "B", "Ti", "Ti", "Ti", "Ti", "B", "B", "B", "B", "B", "B", "B", "B", "Ti", "Ti", "Ti", "Ti", "B", "B", "B", "B", "B", "B", "B", "B", "Ti", "Ti", "Ti", "Ti", "B", "B", "B", "B", "B", "B", "B", "B"], "cartesian_positions_angstrom": [[-3.037, 0.052, -13.131], [0.001, 0.052, -13.131], [-6.075, 2.956, -13.111], [-3.037, 2.956, -13.111], [-1.518, 4.402, -12.244], [-4.556, 4.402, -12.246], [-4.556, 1.511, -12.245], [-1.518, 1.511, -12.245], [-4.556, 0.052, -11.421], [-1.518, 0.052, -11.421], [-1.518, 2.956, -11.365], [-4.556, 2.957, -11.364], [-3.038, 1.448, -10.422], [-6.075, 1.448, -10.422], [-6.076, 4.465, -10.423], [-3.037, 4.465, -10.423], [-6.076, 0.06, -8.99], [-3.037, 0.06, -8.99], [-3.037, 2.94, -8.832], [0.001, 2.94, -8.832], [-1.518, 2.96, -7.744], [-4.556, 2.96, -7.744], [0.001, 5.772, -7.092], [-3.037, 5.772, -7.092], [-4.556, 4.561, -6.907], [-1.518, 4.561, -6.906], [-4.556, 1.355, -6.853], [-1.518, 1.355, -6.853], [-3.038, 0.169, -5.032], [0.0, 0.169, -5.032], [-3.038, 2.77, -4.931], [0.0, 2.77, -4.931], [-1.519, 1.561, -4.864], [-4.557, 1.561, -4.864], [-3.038, 4.38, -4.054], [0.0, 4.38, -4.054], [-1.519, 4.423, -3.02], [-4.557, 4.423, -3.02], [-1.519, 1.426, -2.931], [-4.557, 1.426, -2.931], [0.0, 1.469, -1.897], [-3.038, 1.469, -1.897], [-1.519, 4.288, -1.087], [-4.557, 4.288, -1.087], [0.0, 3.079, -1.02], [-3.038, 3.079, -1.02], [0.0, 5.69, -0.913], [-3.038, 5.69, -0.913], [-1.519, 4.504, 0.913], [-4.557, 4.504, 0.913], [-1.519, 1.308, 1.02], [-4.557, 1.308, 1.02], [0.0, 0.099, 1.087], [-3.038, 0.099, 1.087], [-1.519, 2.918, 1.897], [-4.557, 2.918, 1.897], [0.0, 2.961, 2.931], [-3.038, 2.961, 2.931], [0.0, 5.772, 3.02], [-3.038, 5.772, 3.02], [-4.557, 0.006, 4.054], [-1.519, 0.006, 4.054], [0.0, 2.826, 4.864], [-3.038, 2.826, 4.864], [-4.557, 1.616, 4.931], [-1.519, 1.616, 4.931], [-4.557, 4.23, 5.053], [-1.519, 4.229, 5.047], [-0.006, 3.048, 6.888], [-3.032, 3.047, 6.888], [-0.007, 5.656, 6.998], [-3.031, 5.656, 6.998], [-4.557, 4.457, 7.026], [-1.519, 4.445, 7.031], [-0.044, 1.461, 7.884], [-2.994, 1.461, 7.884], [-4.557, 1.48, 8.878], [-4.557, 4.332, 8.973], [-1.519, 1.484, 8.973], [-1.519, 4.338, 9.008], [-6.068, 4.357, 9.993], [-3.046, 4.357, 9.993], [-4.557, 1.458, 10.758], [-5.987, 0.124, 10.996], [-3.127, 0.124, 10.996], [-5.986, 2.789, 11.008], [-3.127, 2.789, 11.008], [-1.519, 1.459, 11.236], [-1.518, 4.361, 12.527], [-3.014, 5.78, 13.07], [-0.022, 5.78, 13.069], [-0.022, 2.942, 13.072], [-3.014, 2.942, 13.072], [-1.518, 1.457, 13.778], [-4.556, 1.457, 13.879], [-4.556, 4.361, 13.909], [-1.518, 4.361, 14.033], [-4.556, 5.818, 14.785], [-4.556, 2.904, 14.786], [-1.518, 0.036, 14.809], [-1.518, 2.878, 14.81], [-6.06, 1.457, 15.664], [-3.053, 1.457, 15.664], [-6.063, 4.361, 15.687], [-3.05, 4.361, 15.687], [-1.518, 2.902, 16.568], [-4.556, 2.905, 16.577], [-1.518, 5.82, 16.568], [-4.556, 5.817, 16.576], [-1.518, 1.457, 17.462], [-4.556, 1.457, 17.468], [-1.518, 4.361, 17.456], [-4.556, 4.361, 17.471], [0.001, 5.813, 18.338], [-3.038, 5.813, 18.338], [0.001, 2.909, 18.338], [-3.038, 2.909, 18.338], [-1.518, 1.457, 19.225], [-4.556, 1.457, 19.227], [-1.518, 4.361, 19.223], [-4.556, 4.361, 19.228], [-1.518, 5.812, 20.116], [-4.556, 5.813, 20.116], [-1.518, 2.91, 20.115], [-4.556, 2.908, 20.116], [-0.0, 4.36, 21.0], [-3.036, 4.36, 21.0], [0.0, 1.458, 21.0], [-3.037, 1.458, 21.0], [-1.518, 5.813, 21.887], [-4.556, 5.813, 21.886], [-1.518, 2.909, 21.884], [-4.556, 2.909, 21.884], [-1.518, 4.358, 22.767], [-4.556, 4.358, 22.768], [-1.518, 1.46, 22.768], [-4.556, 1.46, 22.767]]}}], "notes_on_the_results": {"notes": ["in cell 1 one or more of the contact's atoms have at least four O neighbours, as in their oxide, which the mixed layer's thickness can miss; the barrier is that of this reacted interface", "in cell 1 the two interfaces together hold much more O than the semiconductor's formula gives, as the search could add and remove atoms; a real contact with less O to draw on could have another barrier", "at electron barriers under 0.31 eV the Fermi level is inside r²SCAN's own conduction band, whose electrons may hold the barrier up", "a negative interface energy may mean that the two crystals gain by reacting, or may come from where a free chemical potential was put in its range. The barrier is that of the arrangements found, and another search could give a different one", "the search could add or remove atoms at the chemical potentials given, as if from a reservoir, and the interface energy includes what that gained; had the two crystals been their only source, with pure elements left over, the same cells would give 3.21 J/m², or less if those elements reacted in turn", "the valence edge is the highest level on the k-mesh, without spin–orbit coupling, so the gap and the hole barrier may be a little over this method's converged values"]}, "run_times": ["structure search with the learned potential PET-MAD, 2 runs (137 to 145 atoms): 503 to 961 s each on 16 vCPUs (AMD EPYC, Intel Xeon).", "r²SCAN relaxation (137 atoms): 197 s on 16 vCPUs (Intel Xeon).", "r²SCAN single point (137 atoms): 754 s on 16 vCPUs (Intel Xeon)."]}